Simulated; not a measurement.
{"formula": "Rb2TcBr5Cl", "space_group": "I4mm", "property": "Bader charges", "method": {"name": "r²SCAN+rVV10, with Bader's analysis of the density", "program": "our DFT code", "known_error": "In our tests on over 100 crystals, our DFT code's and VASP's mean charges of an element differed by 0.01 e in the median, and by about 0.3 e at most, in perchlorates, where our DFT code's match a calculation with all the electrons."}, "notes": ["A Bader charge is not an oxidation state: in a salt it's usually smaller, and in an alloy it also counts how the atoms share the space.", "Our own script averages the atoms' charges, and gives any maximum of the density on a bond between two like atoms of a non-metal or metalloid to those atoms.", "The remaining notes are on the crystal's structure and ground state.", "Without a U, the gap in r²SCAN+rVV10 of a compound with moments on an open d shell can be several times too narrow.", "r²SCAN+rVV10 can choose the wrong magnetic order, or give one to a crystal that really has none."], "values": {"mean_charges_e": {"Rb": 0.87, "Tc": 1.48, "Br": -0.52, "Cl": -0.59}, "mean_basin_volumes_Å3": {"Rb": 27.9, "Tc": 13.5, "Br": 35.0, "Cl": 31.2}}, "structure": {"cell": {"a": 7.319, "c": 10.292}, "sites": [["Rb", "4b", 0, 0.5, 0], ["Tc", "2a", 0, 0, 0.2486], ["Br", "2a", 0, 0, 0.4925], ["Br", "8c", 0.2434, 0.2434, 0.25], ["Cl", "2a", 0, 0, 0.0186]], "relaxed_in": "r²SCAN+rVV10", "starting_structure": "a calculated one from the Alexandria database"}, "ground_state": {"method": "r²SCAN+rVV10", "program": "our DFT code", "energy_above_hull_meV_per_atom": 3, "magnetic_order": "antiferromagnetic"}, "run_times": {"this_property": ["Our DFT code, r²SCAN+rVV10 single point with Bader charges (18 atoms, 72 k-points, spin-polarised): 69 s on 16 vCPUs (Intel Xeon)."]}}